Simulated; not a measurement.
{"formula": "KLiN2H4S2O6", "space_group": "P2_1", "property": "piezoelectric response", "method": {"name": "r²SCAN, from the Berry phases and stresses of strained cells, the Born charges and the vibrations at Γ, at 0 K", "program": "dft", "known_error": "In our tests of r²SCAN on three crystals like wurtzite, d₃₃ was 2 to 20% from the measured one, and a soft crystal's coefficients, or those whose electrons' and atoms' parts largely cancel, can be much further off."}, "notes": ["The H nuclei's zero-point motion is left out, and can change the response greatly where a hydrogen bond is short or a group of atoms turns easily.", "The coefficients are the independent ones of one domain, in Voigt's notation, with x along a and y in the plane of a and b. e is for a held strain, and d for a free crystal. Both change sign in the inverted crystal.", "The remaining notes are on the crystal's structure and ground state.", "The gap in r²SCAN is typically 20 to 30% too narrow, by our tests."], "values": {"largest_longitudinal_e_C_per_m2": 0.17, "largest_longitudinal_d_pC_per_N": 5.3, "largest_shear_d_pC_per_N": 9.1, "size_of_hydrostatic_d_pC_per_N": 1.5, "largest_longitudinal_g_mV_m_per_N": 119, "largest_thickness_coupling_k2_percent": 1.4, "largest_shear_thickness_coupling_k2_percent": null, "largest_clamped_film_e31f_C_per_m2": 0.17, "largest_harvesting_figure_GPa": 0.65, "e_C_per_m2": {"e14": 0.05, "e16": -0.03, "e21": -0.08, "e22": -0.17, "e23": 0.1, "e25": 0.03, "e34": 0.01, "e36": 0.04}, "d_pC_per_N": {"d14": 3.2, "d16": -1.6, "d21": -2.1, "d22": -5.3, "d23": 5.8, "d25": 2.6, "d34": 0.9, "d36": 2.5}, "elastic_constants_GPa": {"C11": 38.3, "C12": 16.9, "C13": 14.9, "C22": 46.1, "C23": 18.6, "C33": 38.4, "C44": 15.8, "C55": 14.3, "C66": 14.7, "C15": 1.5, "C25": 1.0, "C35": 0.0, "C46": -1.7}}, "structure": {"cell": {"a": 5.18, "b": 8.461, "c": 8.836, "beta": 105.15}, "sites": [["K", "2a", 0.2039, 0, 0.0379], ["Li", "2a", 0.0979, 0.6892, 0.6581], ["N", "2a", 0.4128, 0.3092, 0.7375], ["N", "2a", 0.4462, 0.4518, 0.4266], ["H", "2a", 0.3268, 0.5476, 0.4291], ["H", "2a", 0.3569, 0.9827, 0.5408], ["H", "2a", 0.46, 0.3397, 0.6356], ["H", "2a", 0.4897, 0.2011, 0.7771], ["S", "2a", 0.0857, 0.308, 0.7055], ["S", "2a", 0.3608, 0.3701, 0.25], ["O", "2a", 0.0022, 0.4734, 0.6789], ["O", "2a", 0.0339, 0.7116, 0.4337], ["O", "2a", 0.0334, 0.243, 0.8465], ["O", "2a", 0.0777, 0.3307, 0.2264], ["O", "2a", 0.4033, 0.4822, 0.1333], ["O", "2a", 0.4727, 0.7288, 0.738]], "relaxed_in": "r²SCAN", "starting_structure": "a measured one from the Crystallography Open Database"}, "ground_state": {"method": "r²SCAN", "program": "dft", "energy_above_hull_meV_per_atom": 74, "magnetic_order": "none"}, "notes_on_the_results": {"notes": ["The longitudinal e is largest in size along b, at −0.17 C/m². Of that, −0.04 comes from the electrons with the atoms held, and −0.13 from the atoms' shifts, to which the vibration at 433 cm⁻¹ (38% Li, 36% O and 18% N, by kinetic energy) gives −0.10.", "A plate's most nearly longitudinal thickness vibration has a coupling k² of up to 1.4%, with the plate's normal along b. Along it, the static permittivity with the cell held is 4.8, and the stiffness against stretching is 46 GPa. A shear thickness vibration's k² is too unsure to count as a result, since a small error in the forces would change it by more than a quarter.", "In a film that its substrate holds in the plane, the transverse coefficient e₃₁,f, which is the charge on its faces for a stretch in the plane, is up to 0.17 C/m² in size, with the film's normal along b. With that normal, e₃₁,f is +0.17 C/m² for a stretch along (x, y, z) = (0.17, 0.00, 0.99), against −0.02 for one across that. Of the +0.17, 0.00 comes from the electrons with the atoms held, and +0.17 from the atoms' shifts, to which the vibration at 372 cm⁻¹ (67% Li and 22% O, by kinetic energy) gives +0.12. The harvesting figure e₃₁,f²/ε is up to 0.65 GPa, with the normal along b, where the film's relative permittivity is 4.9.", "In size, the largest longitudinal d is 5.3 pC/N, along b. The largest voltage coefficient g of a plate with electrodes on its faces, which is d over the free crystal's permittivity, both along its normal, is 119 mV m/N, along b. The largest shear coefficient of any cut is 9.1 pC/N in size, with the field along (x, y, z) = (0.09, 0.83, 0.55), and the shear in a plane that contains the field. The hydrostatic coefficient, which is the polarisation that an equal pressure on all sides gives, is 1.5 pC/N in size. For a field along the polar axis, in whichever sense gives the larger result, the least of the three principal strain coefficients is −5.3 pC/N.", "Those oversensitive figures came out as follows: the shear k² 2.1%."]}, "run_times": {"this_property": ["r²SCAN DFPT Γ-point phonons, permittivity and Born charges with their ground state (32 atoms, 24 k-points, further k-points of its own for the field's response): 3.4 min on 16 vCPUs (Intel Xeon).", "r²SCAN single point with Berry-phase polarisation, 9 runs (32 atoms, 45 k-points): 6 to 24 s each on 16 vCPUs, summing to 1.8 min.", "Together these used 84 vCPU-minutes."]}}